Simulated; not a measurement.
{"property": "core-level binding energies and their shifts (XPS)", "surface": "amorphous HfO₂ with 6.7 OH per nm²", "species": "aniline (aniline), adsorbed whole. Its N is bonded to 1 Hf of the surface. It donates 1 hydrogen bond.", "structure_from": "r²SCAN+rVV10 in our DFT code relaxed it, after a search with a learned potential. It's the lowest structure found in which the adsorbate stays whole, and its reactions, which may lead lower, weren't searched for. In that functional it lies at -1.37 eV from the clean slab and the free adsorbate.", "series": ["Core levels after adsorption of ammonia and the primary amines, RNH2, on amorphous HfO₂ with 6.7 OH per nm², changing the group R", "Core levels after adsorption of substituted benzenes on amorphous HfO₂ with 6.7 OH per nm², changing the substituent", "Core levels after adsorption of aniline on hydroxylated amorphous oxides, changing the oxide", "Core levels after adsorption of aniline on hydroxylated HfO₂, changing its form and face", "Core levels after adsorption of aniline on amorphous HfO₂, changing how the surface is ended"], "slab": "The slab was cut from a glass that the learned potential PET-MAD-S 1.6 quenched from the melt, and that r²SCAN+rVV10 relaxed to zero stress. Its lower part is held, and carries three split water molecules. That potential placed the water, and annealed the slab, and r²SCAN+rVV10 then chose among several forms. Here its cell has 63 O, 28 Hf, 21 H, N and 6 C in all, on 1.19 nm², which makes 0.84 of the added species per nm². This is one patch of 1.2 nm² of one glass, whose sites differ from each other and from other patches'.", "definition": "A binding energy is the energy that takes one electron out of that atom's core shell, with the other electrons relaxed and the nuclei held, as in the main line of an X-ray photoelectron spectrum (XPS). It counts from the clean face's vacuum level, with the substrate's own lines held where they are on the clean face, as spectra are aligned in practice. A measured spectrum counts from the sample's Fermi level, and so lies several eV lower, so it's the distances between the lines here, the substrate's included, that compare with one. A shift is this line less the other, so that a positive one is a higher binding energy. Its initial-state part is the change in the depth of the shell's Kohn–Sham level without a hole, and its final-state part is the rest, which is negative where the hole is better screened. Satellites, multiplets and vibrations are left out.", "method": "Plane-wave PAW DFT in VASP 6.6.1, in r²SCAN, HSE06 and PBEsol, all on that one structure, with a cutoff of 450 eV, real-space projectors, Gaussian smearing of 0.05 eV, the Γ point, and the Coulomb kernel cut off across the vacuum. The PAW files are O, Hf_sv_GW, H, N_GW and C. Each energy is the difference of two self-consistent total energies, with and without the hole (ΔSCF). The hole is spherical and has no spin, and the rest of the core is frozen. The runs have no spin. The electron leaves the slab. Our own classical correction turns the thin slab, with a hole in every cell, into a thick solid with one hole. It treats the hole as a charge in a layered dielectric (after Komsa and Pasquarello, Phys. Rev. Lett. 110, 095505, 2013), whose permittivity is the slab's own answer to a field in r²SCAN. With a hole the bands' fillings are held, with few or no empty bands, so VASP's warnings of too few bands and of their order are expected. The energy is minimised until a step gains under 3 meV, or for at most 16 steps (twice, if those still gain over 30), in PBEsol from the ground state's orbitals, and then in each other functional from the last one's. That aims at the state which grows out of the ground state, though where the hole pulls an empty level down, electrons can drift into it. Charges are Bader's, from critic2, and count the hole's own. They're only a rough guide to a shift, since a hole makes its atom's basin swell, and the border between two atoms of one element moves easily. So a species' gain of Bader electrons overstates what the hole draws from the slab, most of all where its atom is bonded to the surface. A bond here is a distance within about 0.4 Å of the sum of two covalent radii.", "scale": "The calculation gives only differences, so each functional is made to match one measured line of each element, which no shift depends on: N 1s at 405.52 eV in NH3 gas (as given by Jana and Herbert, 2023); C 1s at 290.84 eV in CH4 gas (as given by Wang and Chong, 2025); Hf 4f7/2 at 14.2 eV from the Fermi level in hafnium (as given by the X-Ray Data Booklet), with HSE06 made to match r²SCAN on HfCl4 gas instead; O 1s at 539.9 eV in H2O gas (as given by Ozaki et al., 2016). ", "known_errors": "Our lab check was on OH, water and small molecules on oxides, half of them on TiO₂. r²SCAN missed 14 measured shifts between two lines of one element in one sample by 0.30 eV on average, or 11% of their mean size (HSE06 by 0.31 eV and PBEsol by 0.29 eV), and by 1.1 at most, and had the right sign in 14 of the 14 of 0.2 eV or more. It missed 4 distances between lines of unlike elements by 0.34 eV on average, or 0.16% (HSE06 by 0.26 eV and PBEsol by 0.53 eV), and by 0.5 at most. That met our own marks. It had no case like this one, with such a species on this sort of substrate, so these values' errors may be larger. A transition metal's own line in a compound is less sure: r²SCAN missed 6 measured shifts of Ti, Cr, Fe and Co between gases by 0.45 eV on average, or 18% (HSE06 by 0.30 eV). The scale of Hf is set in a metallic crystal, and carries over to other materials less well. On such scales r²SCAN's binding energies of gases were off from measurements by -0.1 to +0.1 eV for Sn, -1.2 to -0.3 eV for Ti, -1.1 to -0.3 eV for Cr, +0.3 to +0.4 eV for Fe and +0.2 to +0.9 eV for Co (at most 0.3%), and no other element was tested. A distance between such a line and another element's has that error too, and shifts between like compounds should be surer. On the molecules by which we chose the PAW files, r²SCAN's shifts differed on average from those of all-electron PySCF, whose whole core relaxes, by 0.04 eV for N (1%; 8 molecules; 0.02 eV in the final-state part alone), 0.05 eV for C (1%; 10 molecules; 0.03 eV in the final-state part alone), 0.04 eV for Hf (2%; 3 molecules; 0.25 eV in the final-state part alone) and 0.03 eV for O (2%; 8 molecules; 0.05 eV in the final-state part alone). In tests on a few insulators and semiconductors, a line moved by 0.03 eV on average and 0.16 at most with the holes twice as far apart, at the same coverage (21 holes, in PBEsol); by 0.03 eV on average and 0.10 at most with a thicker slab (9 holes, in PBEsol); by 0.01 eV on average and 0.08 at most with a finer k-mesh (15 holes, in PBEsol); by 0.03 eV on average and 0.13 at most with a cutoff of 600 eV and exact projectors (9 holes, in r²SCAN). Between our thin slabs of one compound, the distance of the substrate's own lines from each other varies by up to about 0.4 eV (0.7 in SrTiO₃). No shift of a surface species from a free molecule was checked against measurements, and such a one also has the error of the face's vacuum level. The lines are for this coverage, and include the field of the species in the other cells. In three PBEsol tests outside metals, a quarter of the coverage moved a line by 0.14 to 0.37 eV, or 14 to 27% of the species' change to the vacuum level. A line also depends on its structure: bonds 0.02 Å shorter moved one molecule's Hf 4f by 0.22 eV.", "substrate": {"about": "Its own lines are of a hole on one atom near the clean slab's middle, which is only 6 Å under its outermost atoms, moved by their initial-state shifts to the mean of that element's atoms there.", "binding_energy_eV": {"Hf 4f7/2": {"r²SCAN": 20.53, "HSE06": 20.5, "PBEsol": 20.19}, "O 1s": {"r²SCAN": 534.35, "HSE06": 534.35, "PBEsol": 534.51}}, "standard_deviation_of_those_atoms'_levels_in_r²SCAN_eV": {"Hf": 0.2, "O": 0.3}, "electronic_permittivity_in_the_slab's_middle_in_r²SCAN": 4.4, "change_of_the_vacuum_level_from_the_clean_face's_in_r²SCAN_eV": -0.46}, "lines": [{"line": "N 1s", "atom": "N1", "which_is": "N in aniline, bonded to 2 H and C, and to Hf of the surface", "atoms_like_it_with_itself": 1, "bond_lengths_ang": {"H": [1.01, 1.03], "C": [1.42], "surface Hf": [2.46]}, "hydrogen_bonds": ["donated to O, 1.86 Å from the H"], "height_over_the_clean_face's_outermost_heavy_atom_ang": -0.8, "binding_energy_eV": {"r²SCAN": 404.33, "HSE06": 404.38, "PBEsol": 404.29}, "shifts": [{"from": "free aniline's N bonded to 2 H and C", "eV": {"r²SCAN": -0.96, "HSE06": -0.89, "PBEsol": -1.02}, "initial-state_part_in_r²SCAN_eV": 0.42, "final-state_part_in_r²SCAN_eV": -1.38}], "in_r²SCAN": {"bader_charge_without_and_with_the_hole_e": [-1.32, -1.3], "species'_gain_of_bader_electrons_with_the_hole": 0.18, "correction_for_the_hole's_images_already_included_eV": 2.76}}, {"line": "C 1s", "atom": "C2", "which_is": "C in aniline, bonded to 2 C and N", "atoms_like_it_with_itself": 1, "bond_lengths_ang": {"C": [1.39, 1.4], "N": [1.42]}, "height_over_the_clean_face's_outermost_heavy_atom_ang": -0.5, "binding_energy_eV": {"r²SCAN": 290.55, "HSE06": 290.64, "PBEsol": 290.54}, "shifts": [{"from": "free aniline's C bonded to N and 2 C", "eV": {"r²SCAN": -0.79, "HSE06": -0.76, "PBEsol": -0.86}, "initial-state_part_in_r²SCAN_eV": 0.42, "final-state_part_in_r²SCAN_eV": -1.21}], "in_r²SCAN": {"bader_charge_without_and_with_the_hole_e": [0.38, -0.86], "species'_gain_of_bader_electrons_with_the_hole": 0.14, "correction_for_the_hole's_images_already_included_eV": 2.83}}, {"line": "C 1s", "atom": "C3", "which_is": "C in aniline, bonded to H and 2 C", "atoms_like_it_with_itself": 5, "bond_lengths_ang": {"H": [1.09], "C": [1.39, 1.39]}, "height_over_the_clean_face's_outermost_heavy_atom_ang": 0.3, "binding_energy_eV": {"r²SCAN": 289.46, "HSE06": 289.54, "PBEsol": 289.46}, "shifts": [{"from": "free aniline's C bonded to H and 2 C (the one at 289.86 eV in r²SCAN, 1.39 and 1.40 Å from its heavy neighbours)", "eV": {"r²SCAN": -0.4, "HSE06": -0.37, "PBEsol": -0.5}, "initial-state_part_in_r²SCAN_eV": 0.66, "final-state_part_in_r²SCAN_eV": -1.06}], "in_r²SCAN": {"bader_charge_without_and_with_the_hole_e": [-0.06, -1.24], "species'_gain_of_bader_electrons_with_the_hole": 0.12, "range_of_the_like_atoms'_initial-state_shifts_from_this_one_eV": [-0.14, 0.05], "correction_for_the_hole's_images_already_included_eV": 2.86}}, {"line": "Hf 4f7/2", "atom": "Hf4", "which_is": "surface Hf bonded to 6 O, and to N of the species", "atoms_like_it_with_itself": 1, "bond_lengths_ang": {"O": [2.05, 2.07, 2.08, 2.13, 2.21, 2.29], "species N": [2.46]}, "height_over_the_clean_face's_outermost_heavy_atom_ang": -3.0, "binding_energy_eV": {"r²SCAN": 20.84, "HSE06": 20.83, "PBEsol": 20.47}, "shifts": [{"from": "the substrate's own line", "eV": {"r²SCAN": 0.31, "HSE06": 0.33, "PBEsol": 0.28}, "initial-state_part_in_r²SCAN_eV": 0.22, "final-state_part_in_r²SCAN_eV": 0.09}], "in_r²SCAN": {"bader_charge_without_and_with_the_hole_e": [2.65, 2.78], "correction_for_the_hole's_images_already_included_eV": 2.46}}], "agreement_of_the_functionals": {"shifts_whose_sign_they_agree_on": 4, "shifts_whose_sign_they_disagree_on": 0, "their_mean_span": "0.10 eV, or 16% of the shifts' mean size"}, "clean_face's_top_atoms'_binding_energies_in_r²SCAN_eV": ["Hf bonded to 6 O, 3.3 Å deep: 20.79", "Hf bonded to 7 O, 3.3 Å deep: 20.74"], "structure": {"about": "In Å, with z along the outward normal. The atoms with lines are numbered, and the rest of the species and the slab's nearest atoms follow.", "cell_ang": [[11.045, 0.0, 0.0], [-0.301, 10.819, 0.0], [0.0, 0.0, 24.0]], "atoms": ["N1 0.00 0.00 0.00", "C2 0.93 -1.03 0.31", "C3 2.08 -0.75 1.05", "Hf4 -0.43 0.85 -2.26", "C 0.69 -2.33 -0.14", "C 1.60 -3.34 0.16", "C 2.75 -3.06 0.91", "C 2.98 -1.76 1.35", "H 0.24 0.86 0.49", "H -0.96 -0.25 0.29", "H -0.18 -2.53 -0.75", "H 1.43 -4.35 -0.19", "H 3.46 -3.85 1.12", "H 3.86 -1.54 1.94", "H 2.26 0.27 1.38", "O -2.75 -0.44 0.73", "O -1.51 2.07 -1.01", "O 1.63 0.99 -2.11", "O -1.07 0.99 -4.23", "O -2.01 -0.52 -1.91", "O 0.13 2.90 -2.88", "H -6.19 -1.74 -0.10", "O 0.43 -1.16 -2.93", "H -2.16 1.62 -0.45", "H -2.85 -0.76 1.63", "H -2.12 -2.97 0.59", "H -2.09 -0.94 -2.85", "O -1.57 6.83 -2.61", "O -2.78 -3.09 -0.10", "O 1.80 4.66 -2.31", "O -5.49 -2.28 -0.46", "Hf -0.22 5.09 -2.59", "Hf -3.66 -1.24 -0.95", "O -1.59 4.81 -1.03", "Hf 2.37 -0.72 -3.13", "O 0.72 6.68 -3.47", "Hf -0.46 2.81 -4.96", "Hf -0.66 8.09 -4.11", "Hf 2.32 2.73 -2.98"]}, "run_times": ["the ground state of a slab in VASP, in PBEsol and then r²SCAN and then HSE06, with its answer to a field (119 atoms): 2,020 s on 16 vCPUs (AMD EPYC).", "a core hole of a slab in VASP, in PBEsol and then r²SCAN and then HSE06, 4 runs (119 atoms): 1,072 to 1,710 s each on 16 vCPUs (AMD EPYC, Intel Xeon)."]}